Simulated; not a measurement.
{"title": "A matched pair for the selective deposition of HfO₂: HfCl₄, with thiophene as the inhibitor, on Cu(111) and on SiO₂", "precursor": "HfCl₄ [hafnium tetrachloride]", "inhibitor": "thiophene", "co-reactant": "H₂O [water]", "series": ["Selective deposition: HfCl₄ [hafnium tetrachloride], after each inhibitor, on two surfaces. The first is bare Cu(111), and the second is amorphous SiO₂ with 4.1 OH per nm²"], "method": "Plane-wave PAW DFT, on periodic slabs. Learned potentials quenched any glass and proposed the poses and paths, and r²SCAN+rVV10 refined the lowest, so it gives the structures, bond lengths and charges. The other functionals' energies are single points on those structures, with hybrids only where the slab has a gap. A lower pose or path may exist, and only a few sorts of first reaction were searched. On a layer those were up to three sorts at what is left of the surface, and one attack on the inhibitor.", "known_errors": "Such calculations failed our test of whether they predict a measured selectivity. A kinetic rule, which we fixed beforehand, turned their energies into a call of growth on one surface, on the other, or with no selectivity. It was right for 22 of 50 published cases (44%), where always saying “no selectivity” is right for 25. Of the 25 selective cases it got 6 and had 3 backwards, and it called 9 of the other 25 selective. Where all the functionals agreed it was right for 19 of 38. On 24 further cases it got 11, as does that same guess. This tests the slabs, the energies and that rule together, and says nothing of any one energy's accuracy. The simpler comparisons of rates that are given here weren't tested themselves, and neither they nor the methods' agreement should be read as a forecast of whether or where a film grows. Each surface is one small, ideal patch, which is taken to stay as it is. A rate is that of the most reactive site that was found, however scarce, so a face with few such sites can seem as reactive as one with many. Steps, grain boundaries, dirt, later reactions, the precursor's decomposition in the gas and the growth of nuclei are left out, so a ratio of first steps' rates isn't a film's selectivity. This method's transition states missed our check against measurements: r²SCAN+rVV10 put 18 of 19, mostly of small molecules on silicon and metals, lower against the gas than experiments do, and was off by 0.38 eV on average (76% of their mean size, or 3.7 decades in a rate at 250 °C), and rev-vdW-DF2 by 0.30 eV (59%). A second check judged r²SCAN+rVV10's mean errors by pass marks that we fixed beforehand. Its measurements are mostly of small molecules, and its desorptions mostly of weakly bound ones, near 200 K. The 55 free-energy barriers to desorption from metals were 22% off, mostly too high, which passes, but is no better than guessing one value for all (rev-vdW-DF2 was 30% off, mostly too low, and misses). Without Au and Ag r²SCAN+rVV10's error is 32%, which would miss. The 31 on bare oxides and graphite were 18% off, which passes (rev-vdW-DF2 was 29% off, and misses). The 20 prefactors of desorption were 1.5 decades off, mostly too high, which only just passes, but is no better than guessing one value for all. The 16 free-energy barriers to a first reaction on metals were 26% off, mostly too low, which misses (rev-vdW-DF2 was 26% off, mostly too low, and misses). The 14 free-energy barriers to a layer's decomposition on metals were 51% off, mostly too high, which misses, and is no better than guessing one value for all (rev-vdW-DF2 was 50% off, and misses). The worst was four times too high, in a perfect layer that left its fragments no free site, and 3 more layers gave no value. The 10 chances that a precursor reacts at a collision were 4.2 decades off, too high in 8, which misses, and is no better than guessing one value for all (rev-vdW-DF2 was 4.0 decades off, too high in 8, and misses). About half of those references are our estimates from the dose that saturates a face, whereas the calculation is for its best site. The 12 chances that H₂ or CH₄ reacts at a collision with a metal were 1.6 decades off, too high in 12, which passes (rev-vdW-DF2 was 1.0 decades off, too high in 10, and passes). The 43 full layers' densities were 27% off, which misses. On metals the outcome was right for 42 of 43 molecules that react on heating, and 18 of 27 that leave whole, which misses. Another 5 of its slowest cases hadn't ended. No rate was checked for a precursor of Mo, Ru or Hf, on a native oxide, or for any precursor on a layer. The SiO₂ slab isn't in its lowest form. The values here count from the slab as it was prepared, unless they say otherwise.", "definitions": "Energies are electronic ones, in eV, with no zero-point term. A binding energy, a top and a reaction energy count from the surface and the molecule apart, and are negative where they lie lower. A reaction's top is its highest saddle, or what stands in for one, and its products may lie higher still. Its barrier is that top above the whole molecule's bound state, as it's given. No barrier was searched between that state and the gas or a path's start, so the desorption barrier is taken as the binding's size. A reaction's values are those of the site where its path was followed, and its product may lie lower at another. A table of the fastest reaction's rates takes each method's own fastest at each temperature. But on a layer each reaction's way in from the gas was followed too, and gives the top where it's the harder step. A layer's loss counts from the intact layer, with any co-reactant apart. It's that of one of the better-held molecules, so a weaker one may go sooner, and the last ones later. A method that has no value for it is given r²SCAN+rVV10's in the fates. Those and the uptakes are a freshly dosed layer's, before any co-reactant. A star marks what is bound to the surface, and ·H a molecule or ligand that has taken up a hydrogen.", "rates": {"about": "Rates are by transition-state theory, from each named method's energies on r²SCAN+rVV10's structures, with a value for each temperature. The spread is the range of the methods' logarithms. rev-vdW-DF2 and optB88-vdW are close kin, so their agreement shows little. Gases are ideal, with their translation, rigid rotation, symmetry number and spin. Calculated vibrations are r²SCAN+rVV10's harmonic ones, of the whole molecule and of the surface's light atoms that it engages. A small imaginary one counts as real, and any under 50 cm⁻¹ is raised to that. Vibrations from the clean face are r²SCAN+rVV10's harmonic ones for the same sort of state without the inhibitor, so they leave out any entropy that crowding takes. Estimated vibrations come from a rule of ours, which turns a gas's rigid motions into soft vibrations and is fitted to calculated ones, so their prefactors are only typical ones. On 919 calculated states, most of them outside that fit, it misses the free energy's thermal part by 12% on average (about 13-fold in a rate at 280 °C), and by far more with bulky ligands, so it's shifted to match a like calculated state where there is one. Every site is taken to cover 0.2 nm², to match the calculated one, to ignore its neighbours and to trap each molecule that strikes it while it's empty. Desorption follows from that by detailed balance. “At once” marks a constant over kT/h, about 10¹³ s⁻¹, where this theory fails and no spread is given. A reaction's rate is how fast an unreacted site is converted for good, if that were its only reaction. A product can fall back until its by-product leaves, or until a further step uses it up, which is assumed to take a second. Only the time that a site spends unreacted is counted, so a rate can exceed that step's. A layer's group that leaves as a molecule counts as lost only once it's in the gas. An H atom that splits off an arriving molecule on a metal is assumed not to return. The rate includes the wait for a molecule, so it can't exceed the collisions, and methods that all reach that limit may still differ on the barrier. Tunnelling, other conformers and a weakly bound molecule's free gliding are left out, so the spread isn't the whole error. These are single steps on an ideal face, and not rates of growth.", "celsius": [150, 250, 350], "pressures_Pa": {"precursor": 10, "inhibitor": 100, "co-reactant": 100}}, "surfaces": {"Cu(111)": {"is": "bare Cu(111)", "work_function_eV": {"r²SCAN+rVV10": 4.93}}, "SiO₂": {"is": "amorphous SiO₂ with 4.1 OH per nm²", "note": "This is one patch of 1.5 nm² of one glass, whose sites differ from each other and from other patches'. It has strained small rings, and hollows about 5 Å deep.", "slab's_band_edges_from_the_vacuum_eV": {"r²SCAN+rVV10": {"highest_filled": -8.15, "lowest_empty": -1.93}, "HSE06-D3(BJ)": {"highest_filled": -9.09, "lowest_empty": -1.75}}}}, "precursor_on_the_clean_surfaces": {"Cu(111)": {"cell": "0.88 nm², 64 atoms before the gas, 4×4 k-points and 510 eV", "whole_molecule": {"shortest_distances_Å": {"its Hf to the face's Cu": 2.51, "its Cl to the face's Cu": 2.43}, "its_most_stretched_bond": "Hf–Cl, by 8%", "bader_charge_of_the_bound_molecule_e": -0.3, "binding_energy_eV": {"r²SCAN+rVV10": -1.24, "rev-vdW-DF2": -0.72, "optB88-vdW": -0.78, "spread": "0.52 eV (42%)"}, "vibrations": "calculated", "desorption": {"log10_prefactor_per_second_at_250_C": 16.5, "log10_rate_constant_per_second": {"r²SCAN+rVV10": [3.0, 5.6, 7.4], "rev-vdW-DF2": [9.2, 10.6, 11.6], "optB88-vdW": [8.5, 10.1, 11.1], "spread": [6.2, 5.0, 4.2]}}}, "fastest_reaction_by_r²SCAN+rVV10_at_250_C": {"equation": "HfCl₄ → HfCl₃* + Cl*", "doubts": ["Some of these results are doubtful; see the notes after them."], "sort": "scission of its Hf–Cl bond", "lengths_at_its_top_Å": {"Hf–Cl, parting": 2.95}, "bader_charge_of_the_gas's_atoms_at_its_end_e": -0.21, "barrier_eV": {"r²SCAN+rVV10": 0.13, "rev-vdW-DF2": 0.08, "optB88-vdW": 0.08, "spread": "0.05 eV (38%)"}, "top_eV": {"r²SCAN+rVV10": -1.11, "rev-vdW-DF2": -0.64, "optB88-vdW": -0.7, "spread": "0.47 eV (42%)"}, "reaction_energy_eV": {"r²SCAN+rVV10": -1.19, "rev-vdW-DF2": -0.71, "optB88-vdW": -0.77, "spread": "0.48 eV (40%)"}, "vibrations": "calculated", "log10_prefactor_per_second_at_250_C": 12.8, "notes_on_the_results": {"doubts": ["By r²SCAN+rVV10 at 250 °C its product mostly falls back, so its rate rests on the assumed further step, and would be higher if that is quicker, as when its parts move apart on the metal or one of them desorbs."]}}, "log10_rate_of_the_fastest_reaction_per_site_per_second": {"r²SCAN+rVV10": [0.0, -1.4, -3.1], "rev-vdW-DF2": [-4.6, -6.1, -7.0], "optB88-vdW": [-3.9, -5.5, -6.5], "spread": [4.6, 4.7, 3.9]}}, "SiO₂": {"cell": "1.45 nm², 101 atoms before the gas, 1×1 k-points and 540 eV", "whole_molecule": {"shortest_distances_Å": {"its Hf to the face's O": 2.32, "its Cl to the face's H": 2.36}, "its_most_stretched_bond": "Hf–Cl, by 6%", "bader_charge_of_the_bound_molecule_e": -0.04, "binding_energy_eV": {"r²SCAN+rVV10": -1.32, "rev-vdW-DF2": -1.03, "optB88-vdW": -1.28, "HSE06-D3(BJ)": -1.36, "ωB97M-V": -1.44, "spread": "0.41 eV (31%)"}, "vibrations": "calculated", "desorption": {"log10_prefactor_per_second_at_250_C": 17.4, "log10_rate_constant_per_second": {"r²SCAN+rVV10": [3.0, 5.7, 7.6], "rev-vdW-DF2": [6.4, 8.5, 9.9], "optB88-vdW": [3.5, 6.2, 8.0], "HSE06-D3(BJ)": [2.5, 5.4, 7.3], "ωB97M-V": [1.6, 4.6, 6.7], "spread": [4.8, 3.9, 3.2]}}}, "fastest_reaction_by_r²SCAN+rVV10_at_250_C": {"equation": "O–H* + HfCl₄ → O–HfCl₃* + HCl", "sort": "exchange of its Cl with the face's O–H", "lengths_at_its_top_Å": {"O–H, parting": 1.39, "H–Cl, forming": 1.43, "Hf–O, forming": 2.1}, "barrier_eV": {"r²SCAN+rVV10": 0.59, "rev-vdW-DF2": 0.57, "optB88-vdW": 0.59, "HSE06-D3(BJ)": 0.63, "ωB97M-V": 0.72, "spread": "0.15 eV (25%)"}, "top_eV": {"r²SCAN+rVV10": -0.73, "rev-vdW-DF2": -0.47, "optB88-vdW": -0.69, "HSE06-D3(BJ)": -0.73, "ωB97M-V": -0.72, "spread": "0.26 eV (36%)"}, "reaction_energy_with_the_by_product_in_the_gas_eV": {"r²SCAN+rVV10": -0.56, "rev-vdW-DF2": -0.43, "optB88-vdW": -0.59, "HSE06-D3(BJ)": -0.66, "ωB97M-V": -0.67, "spread": "0.24 eV (43%)"}, "desorption_barrier_of_the_by_product_eV": {"r²SCAN+rVV10": 0.5, "rev-vdW-DF2": 0.4, "optB88-vdW": 0.49, "HSE06-D3(BJ)": 0.43, "ωB97M-V": 0.49, "spread": "0.10 eV (20%)"}, "vibrations": "calculated", "log10_prefactor_per_second_at_250_C": 12.5}, "log10_rate_of_the_fastest_reaction_per_site_per_second": {"r²SCAN+rVV10": [4.2, 4.1, 4.0], "rev-vdW-DF2": [4.1, 3.7, 3.1], "optB88-vdW": [4.2, 4.1, 4.0], "HSE06-D3(BJ)": [4.2, 4.1, 4.0], "ωB97M-V": [4.1, 4.1, 4.0], "spread": [0.1, 0.4, 0.9]}}}, "inhibitor_on_the_clean_surfaces": {"Cu(111)": {"cell": "0.88 nm², 64 atoms before the gas, 4×4 k-points and 510 eV", "whole_molecule": {"shortest_distances_Å": {"its S to the face's Cu": 2.48}, "bader_charge_of_the_bound_molecule_e": 0.05, "binding_energy_eV": {"r²SCAN+rVV10": -0.84, "rev-vdW-DF2": -0.59, "optB88-vdW": -0.64, "spread": "0.25 eV (30%)"}, "vibrations": "calculated", "desorption": {"log10_prefactor_per_second_at_250_C": 15.8, "log10_rate_constant_per_second": {"r²SCAN+rVV10": [7.0, 8.7, 9.8], "rev-vdW-DF2": [10.0, 11.1, 11.9], "optB88-vdW": [9.4, 10.6, 11.4], "spread": [3.0, 2.4, 2.1]}}}, "fastest_reaction_by_r²SCAN+rVV10_at_250_C": {"equation": "thiophene → C₄H₃S* + H*, by C–H scission", "doubts": ["Some of these results are doubtful; see the notes after them."], "sort": "scission of one of its C–H bonds", "lengths_at_its_top_Å": {"C–H, parting": 1.62}, "bader_charge_of_the_gas's_atoms_at_its_end_e": -0.73, "barrier_eV": {"r²SCAN+rVV10": 1.25, "rev-vdW-DF2": 1.35, "optB88-vdW": 1.48, "spread": "0.23 eV (18%)"}, "top_eV": {"r²SCAN+rVV10": 0.41, "rev-vdW-DF2": 0.76, "optB88-vdW": 0.84, "spread": "0.43 eV (105%)"}, "reaction_energy_eV": {"r²SCAN+rVV10": -0.59, "rev-vdW-DF2": -0.13, "optB88-vdW": -0.09, "spread": "0.50 eV (85%)"}, "vibrations": "calculated", "log10_prefactor_per_second_at_250_C": 12.6, "notes_on_the_results": {"doubts": ["By r²SCAN+rVV10 at 250 °C its H could return within a second, so its rate holds only if that H is carried off.", "Its reaction energy is that of a lower form of the product, to which no way was calculated."]}}, "log10_rate_of_the_fastest_reaction_per_site_per_second": {"r²SCAN+rVV10": [-1.5, -1.2, -0.7], "rev-vdW-DF2": [-6.1, -4.6, -3.5], "optB88-vdW": [-7.1, -5.4, -4.2], "spread": [5.6, 4.2, 3.5]}, "other_reactions": [{"equation": "thiophene → C₄H₄S*, with its ring open", "r²SCAN+rVV10": {"top_eV": -0.26, "reaction_energy_eV": -0.92}, "notes_on_the_results": {"doubts": ["At 250 °C its product mostly falls back."]}}]}}, "inhibitor_layers": {"Cu(111)": {"form": "a layer of C₄H₃S from thiophene, held by C–Cu and S–Cu bonds (thiophene → C₄H₃S* + ½ H₂)", "molecules_in_the_cell": 7, "molecules_per_nm2": 4.7, "height_Å": 5.0, "bonds_to_the_face": {"C–Cu": {"for_each_molecule": 2.0, "mean_Å": 2.07}, "S–Cu": {"for_each_molecule": 0.4, "mean_Å": 2.66}}, "share_of_the_face_hidden_from_above": 0.95, "widest_opening_from_above_Å": 0.8, "widest_opening_with_one_missing_Å": 2.0, "energy_of_adding_the_first_eV": {"r²SCAN+rVV10": -0.26, "rev-vdW-DF2": 0.07, "optB88-vdW": 0.07, "spread": "0.33 eV (127%)"}, "loss_by_H₂O": {"equation": "C₄H₃S* + H₂O → thiophene + OH*", "doubts": ["Some of these results are doubtful; see the notes after them."], "top_eV": {"r²SCAN+rVV10": 0.59, "rev-vdW-DF2": 0.71, "optB88-vdW": 0.67, "spread": "0.12 eV (20%)"}, "reaction_energy_with_the_by_product_in_the_gas_eV": {"r²SCAN+rVV10": -0.14, "rev-vdW-DF2": -0.09, "optB88-vdW": -0.09, "spread": "0.05 eV (36%)"}, "vibrations": "calculated", "log10_rate_per_molecule_per_second": {"r²SCAN+rVV10": [-4.7, -3.5, -2.6], "rev-vdW-DF2": [-6.1, -4.6, -3.6], "optB88-vdW": [-5.6, -4.2, -3.2], "spread": [1.4, 1.1, 1.0]}, "notes_on_the_results": {"doubts": ["A stretch of its way has no located saddle, and a higher one may lie there.", "Bonds changed as its surface was relaxed, so that may differ from its description.", "This is of H₂O's binding. The face has rearranged under the bound molecule, in that 2 of its Cu–C and 1 of its Cu–S bonds parted. The binding includes that, and no barrier to it was searched for.", "The layer is crowded, in that its weakest molecule gains 0.3 eV less than a lone one in r²SCAN+rVV10. Any one molecule's loss can relieve that, so a fast loss may only thin the layer."]}}, "notes_on_the_results": {"doubts": ["At 200 °C, with the inhibitor at 100 Pa and what it gives off at 0.1 Pa, this layer's free energy is about 1.5 eV a cell above that of the clean face, by r²SCAN+rVV10 and a lone molecule's thermal terms. So it would fill only with more of the inhibitor, or less of that gas."]}}, "SiO₂": {"no_layer": "No layer was built, since by r²SCAN+rVV10 the whole molecule leaves within a second even at 100 °C, and no reaction that was found would leave a lasting product within an hour at 1 kPa and up to 400 °C."}}, "precursor_on_a_full_layer": {"Cu(111)": {"note": "These take the layer as given, though r²SCAN+rVV10 doesn't show it to stay at 250 or 350 °C.", "cell": "1.48 nm², with 164 atoms in the slab and its layer, 2×2 k-points and a cutoff of 510 eV", "not_searched": ["The products of an attack at the S that anchors the inhibitor, with a ligand going to the face's Cu didn't keep their bonds as DFT relaxed them."], "whole_molecule": {"shortest_distances_Å": {"its Hf to an inhibitor's C": 2.85}, "height_of_its_Hf_above_the_undisturbed_layer's_highest_heavy_atom_Å": 2.0, "bader_charge_of_the_bound_molecule_e": -0.08, "binding_energy_eV": {"r²SCAN+rVV10": -0.55, "rev-vdW-DF2": -0.34, "optB88-vdW": -0.5, "spread": "0.21 eV (38%)"}, "vibrations": "estimated", "desorption": {"log10_prefactor_per_second_at_250_C": 16.8, "log10_rate_constant_per_second": {"r²SCAN+rVV10": [11.1, 12.2, 12.9], "rev-vdW-DF2": ["at once", "at once", "at once"], "optB88-vdW": [11.6, 12.6, "at once"]}}}, "fastest_reaction_by_r²SCAN+rVV10_at_250_C": {"equation": "HfCl₄ → HfCl₃* + Cl*", "doubts": ["Some of these results are doubtful; see the notes after them."], "sort": "scission of its Hf–Cl bond", "lengths_at_its_top_Å": {"Hf–Cl, parting": 3.69}, "barrier_eV": {"r²SCAN+rVV10": 1.25, "rev-vdW-DF2": 1.27, "optB88-vdW": 1.25, "spread": "0.02 eV (2%)"}, "top_eV": {"r²SCAN+rVV10": 0.7, "rev-vdW-DF2": 0.93, "optB88-vdW": 0.74, "spread": "0.23 eV (33%)"}, "reaction_energy_eV": {"r²SCAN+rVV10": 0.59, "rev-vdW-DF2": 0.89, "optB88-vdW": 0.78, "spread": "0.30 eV (51%)"}, "vibrations": "from the clean face and estimated", "log10_prefactor_per_second_at_250_C": 13.1, "notes_on_the_results": {"doubts": ["By r²SCAN+rVV10 at 250 °C its product mostly falls back, so its rate rests on the assumed further step, and would be higher if that is quicker.", "The search moved inhibitors by up to 2.5 Å across the face, and the energies include that. No barrier to those moves was calculated, so the layer may block more than this shows."]}}, "log10_rate_of_the_fastest_reaction_per_site_per_second": {"r²SCAN+rVV10": [-20.1, -18.6, -17.5], "rev-vdW-DF2": [-23.7, -21.5, -20.0], "optB88-vdW": [-22.4, -20.4, -19.1], "spread": [3.6, 2.9, 2.5]}}}, "precursor_on_a_layer_with_one_molecule_missing": {"Cu(111)": {"note": "These take the layer as given, though r²SCAN+rVV10 doesn't show it to stay at 250 or 350 °C.", "cell": "1.48 nm², with 156 atoms in the slab and its layer, 2×2 k-points and a cutoff of 510 eV", "doubts": ["Some of these results are doubtful; see the notes after them."], "not_searched": ["The products of an attack at the S that anchors the inhibitor, with a ligand going to the face's Cu didn't keep their bonds as DFT relaxed them."], "whole_molecule": {"shortest_distances_Å": {"its Hf to an inhibitor's C": 2.53, "its Hf to an inhibitor's S": 2.69}, "height_of_its_Hf_above_the_undisturbed_layer's_highest_heavy_atom_Å": -0.4, "bader_charge_of_the_bound_molecule_e": -0.26, "binding_energy_eV": {"r²SCAN+rVV10": -0.61, "rev-vdW-DF2": -0.3, "optB88-vdW": -0.43, "spread": "0.31 eV (51%)"}, "vibrations": "estimated", "desorption": {"log10_prefactor_per_second_at_250_C": 16.8, "log10_rate_constant_per_second": {"r²SCAN+rVV10": [10.3, 11.5, 12.4], "rev-vdW-DF2": ["at once", "at once", "at once"], "optB88-vdW": [12.5, "at once", "at once"]}}}, "fastest_reaction_by_r²SCAN+rVV10_at_250_C": {"equation": "HfCl₄ → HfCl₃* + Cl*", "doubts": ["Some of these results are doubtful; see the notes after them."], "sort": "scission of its Hf–Cl bond", "lengths_at_its_top_Å": {"Hf–Cl, parting": 3.21}, "barrier_eV": {"r²SCAN+rVV10": 0.18, "rev-vdW-DF2": 0.13, "optB88-vdW": 0.1, "spread": "0.08 eV (44%)"}, "top_eV": {"r²SCAN+rVV10": -0.43, "rev-vdW-DF2": -0.17, "optB88-vdW": -0.33, "spread": "0.26 eV (60%)"}, "reaction_energy_eV": {"r²SCAN+rVV10": -0.48, "rev-vdW-DF2": -0.2, "optB88-vdW": -0.36, "spread": "0.28 eV (58%)"}, "vibrations": "from the clean face and estimated", "log10_prefactor_per_second_at_250_C": 13.1, "notes_on_the_results": {"doubts": ["By r²SCAN+rVV10 at 250 °C its product mostly falls back, so its rate rests on the assumed further step, and would be higher if that is quicker, as when its parts move apart on the metal or one of them desorbs.", "Its saddle wasn't followed down to the reactants and the products.", "The search moved inhibitors by up to 3.3 Å across the face, and the energies include that. No barrier to those moves was calculated, so the layer may block more than this shows."]}}, "log10_rate_of_the_fastest_reaction_per_site_per_second": {"r²SCAN+rVV10": [-7.4, -8.3, -8.9], "rev-vdW-DF2": [-10.7, -11.0, -11.1], "optB88-vdW": [-8.8, -9.5, -9.9], "spread": [3.3, 2.7, 2.2]}, "notes_on_the_results": {"doubts": ["The search moved inhibitors by up to 3.3 Å across the face, and the energies include that. No barrier to those moves was calculated, so the layer may block more than this shows."]}}}, "comparison": {"about": "These are calculated steps on ideal slabs, and no forecast of whether or where a film grows, even where the methods agree. A rule that we built on such steps called 22 of 50 published cases of selective deposition rightly (44%), where always saying “no selectivity” gets 25. What follows comes from the same states as the rates above. The precursor's uptake is how often an empty site gains it for at least a second. Where the bound molecule stays that long, every collision is assumed to count, less any that a calculated saddle before that state turns back. Otherwise it's the collisions times the chance of its likeliest reaction that leaves its central atom there. It has a range where a product can fall back or carry that atom off, or where the whole molecule, if it ignored its neighbours, would fill most sites but leaves within a second, as the further step that uses that state up takes a second or no time. Where r²SCAN+rVV10 has a by-product leave within that second, its calculated exit is the further step, and gives no range. By our own criterion the inhibitor stays where a lone molecule takes the layer's form within 100 s at 100 Pa, and then can't return to the gas within a second. A form that loses an H to a metal, or an acidic one to a bare metallic nitride's N or a metal's adsorbed O (whose hop to the metal is assumed), stays instead unless it's over 0.2 eV uphill in free energy, with that H adsorbed or gone as H₂ at 0.1 Pa, and always where we lack the H's energy. The layer is then taken to be complete, unless heat removes one of its molecules, or takes one over the top of a scission on a metal (other than a β hydrogen's), within a second, which may only thin it, and the precursor then has no rate. Nor has it where a form that wouldn't last crosses such a top, or loses one of two fragments other than H, sooner than it returns to the gas. Otherwise, where no form stays the surface is taken to be clean, though a few molecules may still break there, and where only another form does, whose layer wasn't calculated, the precursor has no rate. A layer is full by our own cut-off on what a further molecule gains, and a missing molecule's site is as it was before the inhibitor came. Further bonds, cross-links and reactions of a molecule's leftover ligands are left out, and only a few sorts of loss were searched. A form that has given off a by-product is assumed not to return, though on a hydroxylated oxide it might, by taking a neighbouring OH's proton.", "the_inhibitor's_fate": {"Cu(111)": {"note": "These leave out its decomposition, which has no calculated rate.", "r²SCAN+rVV10": ["stays only if its by-product can't return", "doesn't stay", "doesn't stay"], "rev-vdW-DF2": ["doesn't stay", "doesn't stay", "doesn't stay"], "optB88-vdW": ["doesn't stay", "doesn't stay", "doesn't stay"]}, "SiO₂": {"r²SCAN+rVV10": ["doesn't stay", "doesn't stay", "doesn't stay"], "rev-vdW-DF2": ["doesn't stay", "doesn't stay", "doesn't stay"], "optB88-vdW": ["doesn't stay", "doesn't stay", "doesn't stay"], "HSE06-D3(BJ)": ["doesn't stay", "doesn't stay", "doesn't stay"], "ωB97M-V": ["doesn't stay", "doesn't stay", "doesn't stay"]}}, "log10_of_the_precursor's_uptake_on_Cu(111)_over_that_on_SiO₂": {"without the inhibitor": {"r²SCAN+rVV10": ["-3.0 to 0.0", "-5.5 to 0.0", "-7.1 to 0.0"], "rev-vdW-DF2": ["-8.7 to 0.1", "-9.8 to 0.4", "-10.1 to 0.9"], "optB88-vdW": ["-8.1 to 0.0", "-9.6 to 0.0", "-10.5 to 0.0"], "spread": [5.7, 4.3, 3.4]}}, "at_250_C": {"the inhibitor": "By r²SCAN+rVV10, on Cu(111) the inhibitor doesn't stay, and on SiO₂ it doesn't stay.", "without the inhibitor": "By r²SCAN+rVV10, on Cu(111) the precursor is taken up by reacting (HfCl₄ → HfCl₃* + Cl*), at about 10^-1 s⁻¹, or at about 10^4 s⁻¹ if that product, which can fall back, is used up at once. On SiO₂ the precursor is taken up by reacting (O–H* + HfCl₄ → O–HfCl₃* + HCl), at about 10^4 s⁻¹. Its calculated uptake is left undecided between the two by all 3 methods."}}, "run_times": {"about": "Measured hours of all the calculations that this pair draws on, most of which other records share. A card is a GPU.", "programs": ["dft", "dft", "PET-MAD-S 1.6.0", "dft-python", "simple-dftd3 1.7"], "r²SCAN+rVV10": {"core_hours": 1094.94}, "rev-vdW-DF2": {"core_hours": 112.82}, "optB88-vdW": {"core_hours": 143.55}, "HSE06-D3(BJ)": {"core_hours": 0.23, "card_hours": 0.03}, "ωB97M-V": {"core_hours": 0.56, "card_hours": 0.06}, "searches, and other runs": {"core_hours": 420.96, "card_hours": 0.14}}}